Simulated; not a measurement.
{"formula": "Fe2Ir", "space_group": "Cmcm", "property": "relaxed structure and formation energy", "method": {"name": "r²SCAN", "program": "dft", "known_error": "On magnetic metals in our tests, it missed measured formation enthalpies by 0.08 eV per atom and volumes by 2% on average. Its competing phases and elements may have used one too. Put on one zero, their energies agreed within 0.13 meV per atom in nine of ten, but about one magnetic run in fifty ended in another state."}, "notes": ["A learned potential took the relaxation's first steps, and DFT finished it. No distortion of lower symmetry was looked for, except any that an order of spins or orbitals brings, so the crystal may be unstable against one.", "The values with spin–orbit coupling rest on a further run, with no atom moved and the spins started along c. All the others leave it out.", "The hull is built from a list of measured and predicted phases of these elements, in the same method. Most of those were relaxed by a learned potential and then loosely by DFT, which in a few left the potential's cell as it was.", "In our tests the cohesive energies of 22 transition metals missed by 0.4 eV per atom on average, and a compound carries its elements' errors in proportion.", "The states at the Fermi level are averaged over about 0.1 eV.", "A label such as Fe1 counts that element's sites, in the structure's order.", "The formation energy is relative to ferromagnetic bcc Fe and fcc Ir.", "Our list of phases has no other structure of this formula, so none was compared.", "r²SCAN puts the magnetic metals Cr, Fe and Co too low in energy beside many of their compounds, so one that has been made can seem unstable, most of all where that element is among its competing phases. In our tests, the formation energies of CoSb, Co₂P, Zr₂Co, HfCo₂, FeGe, FeSi and Cr₃Si lay about 0.1 to 0.2 eV per atom above measured ones, but those of Pt's alloys with Cr or Fe (CrPt₃, FePt, FePt₃ and Fe₃Pt) lay about as far below.", "The magnetic orders were compared without spin–orbit coupling, which is strong on Ir, and can change which is lowest.", "r²SCAN can give a metal moments that are too large, or that the real one lacks, and can choose the wrong order."], "caution": "Some of these results are doubtful; see the notes after them.", "values": {"formation_energy_eV_per_atom": -0.156, "energy_above_hull_meV_per_atom": 20, "cohesive_energy_eV_per_atom": 5.64, "band_gap_eV": 0.0, "states_at_fermi_level_per_eV_per_atom": 0.41, "unenhanced_sommerfeld_coefficient_mJ_per_K2_per_mol_of_atoms": 0.95, "density_g_per_cm3": 12.9, "volume_Å3_per_atom": 13.04, "magnetic_order": "ferromagnetic", "kind_of_order_is_decided_in_this_method": true, "net_moment_μB_per_formula_unit": 7.02, "formation_energy_with_spin_orbit_eV_per_atom": -0.154, "band_gap_with_spin_orbit_eV": 0.0, "states_at_fermi_level_with_spin_orbit_per_eV_per_atom": 0.43, "dimensions_of_bonding": 3, "is_polar": false, "nearest_neighbours_Å": {"Fe–Fe": 2.51, "Fe–Ir": 2.57}, "neighbours": {"Fe1": "6 Fe (2 at 2.51, 2 at 2.94 and 2 at 2.96 Å) and 6 Ir (4 at 2.57 and 2 at 2.62 Å)", "Fe2": "10 Fe (6 at 2.51 to 2.57 and 4 at 2.94 to 2.96 Å) and 4 Ir (2 at 2.58 and 2 at 2.96 Å)", "Ir": "10 Fe (8 at 2.57 to 2.62 and 2 at 2.96 Å) and 4 Ir (2 at 2.94 and 2 at 2.99 Å)"}, "lowest_mixture_of_other_formulas": [{"formula": "Fe3Ir", "space_group": "P4/mmm", "share_of_atoms": 0.667, "formation_energy_eV_per_atom": -0.164, "structure_is_by_analogy": true}, {"formula": "FeIr", "space_group": "Pm-3m", "share_of_atoms": 0.333, "formation_energy_eV_per_atom": -0.2, "structure_is_by_analogy": true}], "energy_above_that_mixture_meV_per_atom": 20}, "structure": {"cell": {"a": 2.935, "b": 12.647, "c": 4.215}, "sites": [["Fe", "4c", 0, 0.0874, 0.25], ["Fe", "4c", 0, 0.7486, 0.25], ["Ir", "4c", 0, 0.4161, 0.25]], "relaxed_in": "r²SCAN", "before_relaxation": {"source": "a calculated one from the Alexandria database", "space_group": "Cmcm", "cell": {"a": 2.677, "b": 13.568, "c": 4.114}, "sites": [["Fe", "4c", 0, 0.0542, 0.25], ["Fe", "4c", 0, 0.7228, 0.25], ["Ir", "4c", 0, 0.3887, 0.25]]}}, "notes_on_the_results": {"notes": ["The crystal's relaxation moved far from the starting structure.", "The relaxed crystal is itself among the listed phases, one from Alexandria."]}, "run_times": {"relaxation_and_ground_state": ["The learned potential PET-OMat, first guess at the structure, which DFT may not use (6 atoms): 8 s on 4 vCPUs (Intel Xeon).", "r²SCAN single point, 26 runs: from 5 s (6 atoms, 450 k-points, light settings) to 54 s (12 atoms, 240 k-points, spin-polarised, light settings) on 4 vCPUs, summing to 7.8 min.", "r²SCAN single point, 3 runs (12 atoms, 240 k-points, spin-polarised, light settings): 5 to 11 s each on 16 vCPUs, summing to 22 s.", "r²SCAN relaxation, 3 runs (spin-polarised): from 9 s (6 atoms, 480 k-points, 8 steps) to 13 s (12 atoms, 252 k-points, 7 steps) on 16 vCPUs (AMD EPYC), summing to 33 s.", "r²SCAN relaxation (6 atoms, 560 k-points, spin-polarised, 5 steps): 17 s on 4 vCPUs (AMD EPYC 9R45).", "r²SCAN relaxation, 2 runs (12 atoms, spin-polarised): 4 s (324 k-points, 5 steps) and 5 s (270 k-points, 11 steps) on one H100 GPU.", "r²SCAN single point (6 atoms, 450 k-points, spin-polarised, light settings): 24 s on 4 vCPUs (Intel Xeon Platinum 8488C).", "r²SCAN single point with band energies (6 atoms, 1,120 k-points, bands at 491 k-points, spin-polarised): 32 s on 4 vCPUs (AMD EPYC 9R45).", "r²SCAN single point with density of states (6 atoms, 288 k-points, 2,304-point k-mesh for the density of states, spin-polarised): 22 s on 4 vCPUs (Intel Xeon 6975P-C).", "r²SCAN+SOC single point with density of states (6 atoms, 288 k-points, 2,304-point k-mesh for the density of states): 5.7 min on 4 vCPUs (Intel Xeon 6975P-C).", "Together these used 76 vCPU-minutes and 9 s of an H100."]}}